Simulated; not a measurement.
{"formula": "SrMg4", "space_group": "I4/m", "property": "Bader charges", "method": {"name": "r²SCAN, with Bader's analysis of the density", "program": "our DFT code", "known_error": "In our tests on over 100 crystals, our DFT code's and VASP's mean charges of an element differed by 0.01 e in the median, and by about 0.3 e at most, in perchlorates, where our DFT code's match a calculation with all the electrons."}, "notes": ["A Bader charge is not an oxidation state: in a salt it's usually smaller, and in an alloy it also counts how the atoms share the space.", "Our own script averages the atoms' charges, and gives any maximum of the density on a bond between two like atoms of a non-metal or metalloid to those atoms.", "Electrons between the atoms, as in an electride, count as an atom's unless the density has a maximum there."], "values": {"mean_charges_e": {"Sr": 1.17, "Mg": -0.29}, "mean_basin_volumes_Å3": {"Sr": 23.0, "Mg": 29.3}}, "structure": {"cell": {"a": 7.23, "c": 5.368}, "sites": [["Sr", "2a", 0, 0, 0], ["Mg", "8h", 0.1971, 0.4697, 0]], "relaxed_in": "r²SCAN", "starting_structure": "a calculated one from the Alexandria database"}, "ground_state": {"method": "r²SCAN", "program": "our DFT code", "energy_above_hull_meV_per_atom": 85, "magnetic_order": "none"}, "notes_on_the_results": {"notes": ["The remaining notes are on the crystal's structure and ground state.", "Another structure of this formula, in space group P6_3/mmc, lies 33 meV per atom below the crystal."]}, "run_times": {"this_property": ["Our DFT code, r²SCAN single point with Bader charges (5 atoms, 640 k-points): 11 s on 4 vCPUs (AMD EPYC)."]}}